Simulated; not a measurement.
{"formula": "RuSeS", "space_group": "P2_13", "property": "phonon spectrum", "method": {"name": "harmonic phonons by finite displacements in r²SCAN", "program": "The DFT code for the forces and phonopy 4.13 for the interpolation, with our own scripts for the force constants and sums", "known_error": "In our tests of r²SCAN on insulators without moments, the highest optical frequency at Γ, without any longitudinal shift, was typically 1.3% from the measured one (91 crystals) and the entropy at 298 K 1.2% (62), with nine in ten within about 6 and 4%, but one soft polar mode was 30% too low."}, "notes": ["The force constants are from frozen waves at 4 distinct wavevectors, on a superlattice that is at least 11 Å across.", "The LO–TO splitting is from Born charges and ε∞ found by perturbation theory with r²SCAN.", "The optical frequencies at Γ are without the shift of the longitudinal modes.", "The sums over the modes are given whether or not the crystal survives to each temperature, and leave out anharmonicity and thermal expansion.", "An instability between the calculated wavevectors could be missed, as could a weak one to a uniform strain.", "The Debye temperature is that of a Debye spectrum with the same mean frequency, and can lie far from the usual one, which rests on the sound waves.", "The dispersion's lines are in the reciprocal axes of the conventional cell, and run from Γ up to the wave that doubles the primitive cell. A point with * is interpolated, which is least sure for the lowest branches, and can make a real mode imaginary. At ζ = 0 the longitudinal modes have their shift for that direction."], "values": {"has_imaginary_modes": false, "highest_frequency_cm-1": 382, "optical_frequencies_at_gamma_cm-1": [154, 158, 158, 158, 173, 173, 209, 209, 209, 223, 231, 231, 231, 247, 247, 251, 251, 251, 271, 271, 271, 336, 336, 336, 344, 344, 344, 361, 361, 361, 368, 368, 368], "highest_longitudinal_frequency_at_gamma_cm-1": 382, "frequencies_at_zone_boundary_cm-1": {"X": [98, 98, 102, 102, 174, 174, 184, 184, 195, 195, 198, 198, 208, 208, 224, 224, 244, 244, 248, 248, 261, 261, 273, 273, 325, 325, 336, 336, 351, 351, 365, 365, 369, 369, 372, 372], "M": [135, 135, 142, 142, 165, 165, 167, 167, 189, 189, 195, 195, 213, 213, 224, 224, 241, 241, 243, 243, 262, 262, 268, 268, 331, 331, 332, 332, 348, 348, 363, 363, 372, 372, 379, 379], "R": [165, 165, 165, 165, 167, 167, 167, 167, 176, 176, 176, 176, 223, 223, 223, 223, 239, 239, 239, 239, 262, 262, 262, 262, 337, 337, 337, 337, 360, 360, 360, 360, 375, 375, 375, 375]}, "dispersion_cm-1": {"(ζ, 0, 0)": {"ζ = 0": [0, 0, 0, 154, 158, 158, 158, 173, 173, 209, 209, 212, 223, 231, 231, 231, 247, 247, 251, 251, 253, 271, 271, 281, 336, 336, 336, 344, 344, 345, 361, 361, 367, 368, 368, 382], "ζ = 1/4*": [51, 52, 99, 141, 144, 167, 175, 175, 180, 204, 207, 209, 216, 222, 227, 229, 243, 244, 252, 252, 256, 267, 272, 274, 328, 334, 335, 342, 346, 354, 355, 366, 367, 370, 371, 376], "ζ = 1/2": [98, 98, 102, 102, 174, 174, 184, 184, 195, 195, 198, 198, 208, 208, 224, 224, 244, 244, 248, 248, 261, 261, 273, 273, 325, 325, 336, 336, 351, 351, 365, 365, 369, 369, 372, 372]}, "(ζ, ζ, 0)": {"ζ = 0": [0, 0, 0, 154, 158, 158, 158, 173, 173, 209, 209, 212, 223, 231, 231, 231, 247, 247, 251, 251, 253, 271, 271, 281, 336, 336, 336, 344, 344, 345, 361, 361, 367, 368, 368, 382], "ζ = 1/4*": [74, 94, 121, 146, 152, 159, 165, 178, 189, 201, 202, 203, 209, 219, 225, 228, 238, 247, 249, 252, 254, 266, 272, 273, 326, 334, 337, 339, 350, 352, 356, 360, 367, 371, 373, 379], "ζ = 1/2": [135, 135, 142, 142, 165, 165, 167, 167, 189, 189, 195, 195, 213, 213, 224, 224, 241, 241, 243, 243, 262, 262, 268, 268, 331, 331, 332, 332, 348, 348, 363, 363, 372, 372, 379, 379]}, "(ζ, ζ, ζ)": {"ζ = 0": [0, 0, 0, 154, 158, 158, 158, 173, 173, 209, 209, 212, 223, 231, 231, 231, 247, 247, 251, 251, 253, 271, 271, 281, 336, 336, 336, 344, 344, 345, 361, 361, 367, 368, 368, 382], "ζ = 1/4*": [105, 105, 138, 151, 161, 163, 168, 174, 183, 195, 195, 201, 213, 217, 218, 224, 237, 245, 249, 250, 253, 265, 271, 273, 329, 335, 340, 341, 344, 353, 359, 363, 367, 368, 373, 381], "ζ = 1/2": [165, 165, 165, 165, 167, 167, 167, 167, 176, 176, 176, 176, 223, 223, 223, 223, 239, 239, 239, 239, 262, 262, 262, 262, 337, 337, 337, 337, 360, 360, 360, 360, 375, 375, 375, 375]}}, "density_of_states": {"bin_width_cm-1": 20, "percent_of_modes": [0, 0, 0, 1, 1, 2, 3, 5, 9, 9, 9, 7, 11, 9, 0, 0, 10, 8, 15, 0]}, "mean_frequency_cm-1": 253, "mean_frequency_by_element_cm-1": {"Ru": 212, "Se": 215, "S": 331}, "debye_temperature_of_the_mean_frequency_K": 485, "widest_gap_cm-1": 44, "branch_groups": [{"branches": 24, "range_cm-1": [0, 281], "kinetic_energy_percent": {"Se": 47, "Ru": 46}}, {"branches": 12, "range_cm-1": [325, 382], "kinetic_energy_percent": {"S": 86}}], "zero_point_energy_meV_per_atom": 47.0, "vibrational_free_energy_meV_per_atom": {"50 K": 47, "100 K": 46, "200 K": 35, "298 K": 16, "600 K": -85, "1000 K": -276}, "vibrational_entropy_J_per_K_mol_atoms": {"50 K": 0.8, "100 K": 4.8, "200 K": 15.0, "298 K": 23.2, "600 K": 39.4, "1000 K": 51.9}, "isochoric_heat_capacity_J_per_K_mol_atoms": {"50 K": 2.4, "100 K": 10.0, "200 K": 18.9, "298 K": 21.9, "600 K": 24.1, "1000 K": 24.6}, "isochoric_specific_heat_at_298_K_J_per_g_K": 0.309, "mean_on_site_force_constant_N_per_m": {"Ru": 292, "Se": 232, "S": 214}, "rms_displacement_along_one_axis_at_298_K_Å": {"Ru": 0.05, "Se": 0.055, "S": 0.058}, "rms_displacement_along_one_axis_at_0_K_Å": {"Ru": 0.03, "Se": 0.033, "S": 0.042}}, "structure": {"cell": {"a": 5.804}, "sites": [["Ru", "4a", 0.008, 0.008, 0.008], ["Se", "4a", 0.3821, 0.3821, 0.3821], ["S", "4a", 0.6151, 0.6151, 0.6151]], "relaxed_in": "r²SCAN", "starting_structure": "a calculated one from the Materials Project"}, "ground_state": {"method": "r²SCAN", "program": "dft", "energy_above_hull_meV_per_atom": 18, "magnetic_order": "none"}, "notes_on_the_results": {"notes": ["The zone's boundary is listed only where a wave doubles the cell. The softest mode there has 47% of its kinetic energy on Ru, 40% on Se and 13% on S, and moves the atoms mostly across the wavevector.", "The remaining notes are on the crystal's structure and ground state.", "At its size, the gap in r²SCAN is typically 20 to 40% too narrow, by our tests, and can be under half the real one."]}, "run_times": {"this_property": ["r²SCAN single point (12 atoms, 256 k-points): 15 s on 4 vCPUs (AMD EPYC).", "r²SCAN single point, 27 runs: from 16 s (12 atoms, 256 k-points) to 46 s (24 atoms, 128 k-points) on 16 vCPUs (AMD EPYC), summing to 15 min.", "r²SCAN DFPT permittivity and Born charges with their ground state (12 atoms, 108 k-points, further k-points of its own for the field's response): 18 s on 16 vCPUs (AMD EPYC).", "phonopy, phonon spectrum and thermal properties from given force constants (12 atoms): 2 s on 4 vCPUs (Intel Xeon).", "phonopy, phonon density of states from given force constants (12 atoms): 2 s on 4 vCPUs (Intel Xeon).", "phonopy, phonon dispersion from given force constants (12 atoms): 1 s on 4 vCPUs (Intel Xeon).", "Together these used 4.1 vCPU-hours."]}}